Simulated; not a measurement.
{"formula": "YCoNi", "space_group": "Imma", "property": "orbital make-up of the electronic states", "method": {"name": "r²SCAN, with Löwdin's projections of the states", "program": "our DFT code", "known_error": "In our tests on 61 crystals, our DFT code and VASP agreed within 0.05 eV on a centre and 1 point on a share nine times in ten, but another choice of orbitals often changes a share by 10 to 60% of itself, and typically moves a centre by 0.1 eV, or by 0.3 for an early metal's d and 0.7 for a metal's p."}, "notes": ["Our DFT code projects the states on free atoms' orbitals, made orthogonal by Löwdin's method, and our own script averages over energy, so counts and shares are approximate.", "A shell's centre is the mean energy of the middle 80% of its filled states, over all its element's atoms, and its marks are the means around their 10% and 90% points. Its count includes its share of the bonds, so a formally empty shell has one too.", "Energies are from the Fermi level, and states are counted down to −12 eV, or −17 for Y 4d. A shell may have gaps between its marks, so its centre is a mean and needn't be a level. Weight in a distant band can pull a mark far out, and the centre too.", "Densities of states are of both spins, and are converged to about 5%, except beside narrow peaks and in dips. Those at the Fermi level are averaged over about 0.1 eV, so beside a steep edge they take in its tail.", "The rest of the states lies in shells that aren't named, such as most elements' outer s, or in no orbital, as between the atoms. Most metals' empty p shells aren't projected on, so their neighbours' counts and shares take in part of that weight.", "The d shell of Y is wide enough to take in part of the neighbours' states, so its weight in the filled states and at the Fermi level can be too high.", "The remaining notes are on the crystal's structure and ground state.", "r²SCAN puts the magnetic metals Cr, Fe and Co too low in energy beside many of their compounds, so one that has been made can seem unstable, most of all where that element is among its competing phases.", "r²SCAN can give a metal moments that are too large, or that the real one lacks, and can choose the wrong order."], "caution": "The crystal's structure or ground state is in some doubt; see the notes after the results.", "structure": {"cell": {"a": 4.876, "b": 5.143, "c": 7.337}, "sites": [["Y", "4e", 0, 0.25, 0.6199], ["Co", "4c", 0.25, 0.25, 0.25], ["Ni", "4a", 0, 0, 0]], "relaxed_in": "r²SCAN", "starting_structure": "a calculated one from the Materials Project"}, "values": {"filled_shells": {"Y 4d": {"electrons_per_atom": 2.4, "centre_eV": -2.46, "lower_mark_eV": -4.5, "upper_mark_eV": -0.6}, "Co 3d": {"electrons_per_atom": 7.8, "centre_eV": -2.23, "lower_mark_eV": -3.7, "upper_mark_eV": -0.7}, "Ni 3d": {"electrons_per_atom": 8.8, "centre_eV": -2.0, "lower_mark_eV": -3.2, "upper_mark_eV": -0.9}}, "states_at_the_fermi_level_per_eV_per_atom": 0.71, "mean_states_per_eV_per_atom_in_ranges_from_the_fermi_level": {"−1.5 to 0 eV": 1.3, "−0.3 to 0 eV": 0.84, "0 to 0.3 eV": 0.65, "0 to 1.5 eV": 0.81}, "shares_at_the_fermi_level_percent": {"Co 3d": 37, "Ni 3d": 27, "Y 4d": 19, "the rest": 17}, "states_at_the_fermi_level_per_eV_per_atom_of_its_element": {"Y 4d": 0.4, "Co 3d": 0.79, "Ni 3d": 0.58}}, "ground_state": {"method": "r²SCAN", "program": "our DFT code", "energy_above_hull_meV_per_atom": 60, "magnetic_order": "antiferromagnetic"}, "notes_on_the_results": {"notes": ["Within 1.5 eV of the Fermi level the density of states, per eV and atom and averaged over about 0.1 eV, is highest (2.03) at −1.25 eV. Within 1.5 eV of the Fermi level it is lowest (0.65) at +0.20 eV.", "The remaining notes are on the crystal's structure and ground state.", "In its magnetic order, a distortion strains the crystal by up to 1.1% and shifts atoms by up to 0.02 Å, which is averaged out in the structure that is given."]}, "run_times": {"this_property": ["Our DFT code, r²SCAN single point with density of states (12 atoms, 9×9×9 k-mesh, 16×16×16 k-mesh for the density of states, spin-polarised): 5.0 min on 16 vCPUs (AMD EPYC)."]}}